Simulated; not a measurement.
{"formula": "AgCu2Cl6", "space_group": "P-1", "property": "magnetic ground state among collinear orders", "method": {"name": "r²SCAN+rVV10", "program": "dft", "known_error": "On insulators without a U in our tests, it told rightly whether a magnet has a net moment or is an antiferromagnet in 124 of 135, missed measured ordered moments by 0.4 μB on average, and gave an order to 9 of 22 that really have none. Its competing phases and elements may have used any of our builds. Put on one zero, their energies agreed within 0.13 meV per atom in nine of ten, but about one magnetic run in fifty ended in another state."}, "notes": ["The moments are spins alone, and a site's is that within a sphere whose radius is about 0.4 of its atom's shortest bond.", "A label such as Cl1 counts that element's sites, in the structure's order.", "r²SCAN binds monovalent Cu in halides too weakly against divalent Cu and the metal, by 0.3 to 0.5 eV for each Cu atom in our tests against measurement. So it makes the real CuCl, CuBr and CuI unstable, and halides with less Cu too stable.", "Without a U, the gap in r²SCAN+rVV10 of a compound with moments on an open d shell can be several times too narrow."], "caution": "Some of these results are doubtful; see the notes after them.", "structure": {"cell": {"a": 5.969, "b": 6.139, "c": 6.282, "alpha": 84.26, "beta": 71.97, "gamma": 64.79}, "sites": [["Ag", "1a", 0, 0, 0], ["Cu", "2i", 0.1699, 0.6624, 0.4876], ["Cl", "2i", 0.0416, 0.4006, 0.7279], ["Cl", "2i", 0.2674, 0.9409, 0.2517], ["Cl", "2i", 0.379, 0.7055, 0.7187]], "relaxed_in": "r²SCAN+rVV10", "starting_structure": "a calculated one from the Alexandria database"}, "values": {"magnetic_order": "ferromagnetic", "kind_of_order_is_decided_in_this_method": true, "net_moment_μB_per_formula_unit": 3.0, "magnetisation_T": 0.18, "site_moments_μB": {"Ag": 0.35, "Cu": 0.6, "Cl1": 0.19, "Cl2": 0.2, "Cl3": 0.2}, "list_of_orders": [{"order": "parallel spins", "energy_meV_per_magnetic_atom": 0}, {"order": "spins opposed in none of the Cu–Cu pairs at 3.36 Å, all at 3.63 Å, all of the Ag–Cu pairs at 3.63 Å, none at 3.68 Å, none at 5.14 Å and none at 5.18 Å", "energy_meV_per_magnetic_atom": 6.4}, {"order": "spins opposed in all of the Cu–Cu pairs at 3.36 Å, none at 3.63 Å, none of the Ag–Cu pairs at 3.63 Å, none at 3.68 Å, none at 5.14 Å and all at 5.18 Å", "energy_meV_per_magnetic_atom": 7.6}, {"order": "spins opposed in all of the Cu–Cu pairs at 3.36 Å, all at 3.63 Å, none of the Ag–Cu pairs at 3.63 Å, none at 3.68 Å, all at 5.14 Å and all at 5.18 Å", "energy_meV_per_magnetic_atom": 24}]}, "ground_state": {"method": "r²SCAN+rVV10", "program": "dft", "energy_above_hull_meV_per_atom": 16}, "notes_on_the_results": {"notes": ["By their coarse meshes of k-points, the list's energies can be several meV off.", "The crystal's strongest bonds, judged by their lengths, formed layers before its relaxation, and now form a three-dimensional network.", "The pairs that Cl bridges at over 140° are Ag–Cl–Cu at 5.14 Å (165°) and 5.18 Å (167°).", "This is the lowest state found from 24 collinear starts. The list's distances and energies, per Ag or Cu atom, are from rougher runs with fewer k-points, on the structure relaxed from parallel spins. With the full k-points, and relaxed only where that promised a gain, the best other state lies 6.4 meV per Ag or Cu atom higher. The list leaves out further states, from +8.7 up."]}}